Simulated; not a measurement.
{"formula": "LaCrSeO6", "space_group": "P-31c", "property": "effective masses", "method": {"name": "r²SCAN+U without spin–orbit coupling or phonons, as the bare bands' conductivity masses, averaged over each edge's carriers at 300 K", "program": "The DFT code and BoltzTraP2 26.3.1"}, "notes": ["A carrier's mass is the harmonic mean over directions.", "The distance to the next band is the least at one k-point, among the states within 0.1 eV of the edge.", "The masses are averaged over magnetic domains.", "The moments are held in their order, which a real crystal may have lost at 300 K. Another order, even of nearly the same energy, can halve or double a heavy mass.", "These masses can depend strongly on the U, and with the same U two codes differed by a quarter in one of our tests. Real carriers in such a crystal may hop as small polarons, which are left out.", "The remaining notes are on the crystal's structure and ground state.", "In our tests on oxides, the gap in r²SCAN with a U missed measured ones by 0.5 eV on average, and was about as often too wide as too narrow.", "r²SCAN+U can choose the wrong magnetic order, or give one to a crystal that really has none."], "caution": "Some of these results are doubtful; see the notes after them.", "structure": {"cell": {"a": 5.02, "c": 10.336}, "sites": [["La", "2b", 0, 0, 0], ["Cr", "2c", "1/3", "2/3", 0.25], ["Se", "2d", "2/3", "1/3", 0.25], ["O", "12i", 0.0246, 0.3871, 0.6498]], "relaxed_in": "r²SCAN+U (U = 1 eV on Cr)", "starting_structure": "a calculated one from the Open Quantum Materials Database"}, "values": {"electron_mass_mₑ": 4.2, "electron_masses_by_direction_mₑ": {"in the ab plane": 4.9, "along c": 3.2}, "electron_density_of_states_mass_mₑ": 4.5, "effective_density_of_conduction_states_at_300_K_per_cm3": 2.4e+20, "distance_to_the_next_conduction_band_of_its_spin_eV": 0.06, "hole_mass_mₑ": 14, "hole_masses_by_direction_mₑ": {"in the ab plane": 10, "along c": 43}, "hole_density_of_states_mass_mₑ": 12, "effective_density_of_valence_states_at_300_K_per_cm3": 1.1e+21, "distance_to_the_next_valence_band_of_its_spin_eV": 0.0}, "ground_state": {"method": "r²SCAN+U", "program": "dft", "energy_above_hull_meV_per_atom": 52, "magnetic_order": "antiferromagnetic"}, "notes_on_the_results": {"notes": ["The magnetic cell is twice as large as the crystal's primitive cell. That folds the bands, so the next band can be the same one, brought from another wavevector."], "on_the_method": {"known_error": "We have no test on magnets or on bands as narrow as its electrons' and holes', whose masses depend strongly on the functional and the U, and whose real carriers often hop as small polarons."}}, "run_times": {"this_property": ["r²SCAN+U single point with band energies, 5 runs (36 atoms, 128 k-points, spin-polarised): from 2.7 min (bands at 64 k-points) to 13 min (bands at 148 k-points) on 16 vCPUs, summing to 37 min.", "BoltzTraP2, band interpolation and Boltzmann transport (36 atoms, 20 bands, 475 irreducible k-points): 9 s on 4 vCPUs (AMD EPYC).", "Together these used 9.9 vCPU-hours."]}}